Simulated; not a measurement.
{"fragment": "cyclo[CH2CH2CH2CHCH]", "formula": "C5H8", "face": "CoAl(110)", "about": "Part of a network of reactions for the thermal atomic layer deposition of CoAl on itself. The slab was cut from the crystal at rev-vdW-DF2's lattice (a = 2.839 Å), and is 6.2 Å thick, with its lowest 50% of atoms held and Al and Co outermost. It's the face that NiAl and RhAl have lowest in rev-vdW-DF2, and its surface energy is 5% above that of CoAl's own lowest, (210), at the middle of the film's range of chemical potentials. In rev-vdW-DF2's tests of this slab with Cl, CO and an adatom, a finer k-mesh than the energies' moved an energy of adsorption by up to 0.02 eV (0.8%), a wider cell (where the site was the same) by 0.006 eV (0.3%), and more held layers by 0.04 eV (1.9%), where the percentages are of those energies' mean size. The clean slab has no moment in rev-vdW-DF2, but r²SCAN+rVV10 has a magnetic state that is 41 meV an atom lower, which isn't used.", "method": "Plane-wave PAW DFT. rev-vdW-DF2 made the structures and vibrations, from starts that learned potentials proposed, and r²SCAN+rVV10, optB88-vdW and RPBE are single points on those structures. optB88-vdW is close kin to rev-vdW-DF2, so their agreement shows little, and RPBE has no dispersion, so it binds large fragments too weakly. A star marks what is adsorbed. Each fragment is alone in its cell on a clean face, where a film that grows is crowded and rough. Energies are electronic, with no zero-point energy unless they say so. The slab is Al32Co32, with its lowest 32 atoms held, in a cell of 0.91 nm² by 22.5 Å, with a dipole correction. Its k-mesh is 2×2 shifted for structures and 3×3 shifted for energies, which are extrapolated from a Gaussian smearing of 0.2 eV. Each energy had a search for lower electronic states. rev-vdW-DF2's also tested for a magnet, and the other methods have spin only where it found one. Free molecules and solids were relaxed in rev-vdW-DF2 too, in cells and meshes of their own, and each method has one cutoff for them and the slab. Atoms count as bonded within 1.22 times the sum of their covalent radii plus 0.1 Å, and hollows of different stacking aren't told apart. Wavenumbers are with the slab held still, so by the reduced mass the stretch of a bond to one of its atoms is too low, by up to about half where that atom is much the lighter.", "search": "The learned potential PET-MAD relaxed 112 starts, which were made by docking it at random sites. It then tried 96 changes to the lowest. Another learned potential relaxed 144 more starts. DFT relaxed 5 of the proposed structures.", "known_errors": ["Against 9 binding energies of H, O and small molecules on Ru, Rh and Ir, derived from measurements, the mean absolute error was 0.33 eV (29% of the mean size) in rev-vdW-DF2, 0.49 (43%) in r²SCAN+rVV10, 0.33 (29%) in optB88-vdW and 0.29 (25%) in RPBE. In rev-vdW-DF2, all of them were too strong. RPBE's error is mostly that of NH₃ and two alkanes, which it binds too weakly or not at all. In rev-vdW-DF2, 7 differences between them of over 0.2 eV (0.61 on average) were 25% off, and 100% had the right sign. So rev-vdW-DF2 missed our pass mark (0.2 eV and 25%, with differences under 50% off and 85% right in sign). Trends between faces are barely tested. No measured case had a halogen, a precursor or a large ligand, or was on Mo or a compound.", "A random 75 early fragments were searched again, about three times as hard and from another seed. In rev-vdW-DF2 that found a state over 0.1 eV lower (3% of a mean formation energy) in 6 of them, by at most 0.8 eV. The larger ones among them had had about 50 to 65 starts on PET-MAD, where later ones have 112."], "first_starts_that_became_something_else_on_PET-MAD": {"cyclo[CCH2CH2CH2CH]* + H*": 1}, "adsorption_energy_eV": {"reaction": "cyclo[CH2CH2CH2CHCH](g) → cyclo[CH2CH2CH2CHCH]*", "rev-vdW-DF2": -1.38, "r²SCAN+rVV10": -1.65, "optB88-vdW": -1.25, "RPBE": -0.2, "range": "1.45 eV, 129% of their mean size (0.40 eV without RPBE)", "signs": "agree"}, "formation_energy_eV": {"reaction": "5 CH4(g) → cyclo[CH2CH2CH2CHCH]* + 6 H2(g)", "rev-vdW-DF2": 3.42, "r²SCAN+rVV10": 3.78, "optB88-vdW": 3.55, "RPBE": 5.17, "range": "1.75 eV, 44% of their mean size (0.36 eV without RPBE)", "signs": "agree"}, "desorption": {"about": "Whole, by detailed balance with an ideal gas, assuming that every collision sticks with no barrier, on 15 sites a nm². It may react sooner. The adsorbate's atoms vibrate harmonically on a rigid slab, with imaginary modes and those under 50 cm⁻¹ raised to that, which understates the entropy of what is loosely bound.", "°C": [200, 300, 400], "rev-vdW-DF2_zero_point_change_on_adsorbing_eV": -0.03, "free_energy_of_adsorption_at_10_Pa_eV": {"rev-vdW-DF2": [-0.06, 0.22, 0.5], "r²SCAN+rVV10": [-0.32, -0.04, 0.23], "optB88-vdW": [0.07, 0.35, 0.63]}, "log10_rate_constant_per_s": {"rev-vdW-DF2": [3.4, 5.9, 7.6], "r²SCAN+rVV10": [0.6, 3.6, 5.7], "optB88-vdW": [4.8, 7.1, 8.6], "range": [4.2, 3.5, 2.9]}, "unbound_at_this_structure_or_too_weakly_bound_for_a_rate_in": ["RPBE"]}, "in_rev-vdW-DF2": {"bonded": "C to 1 Al and 2 Co; H to 1 Co; C to 1 Co", "bonds_to_the_slab_Å": {"C1–Co(s)": [2.1, 2.17], "C1–Al(s)": [2.41], "H2–Co(s)": [1.71], "C3–Co(s)": [2.03]}, "own_bonds_Å": {"C1–H2": 1.18, "C1–C3": 1.46, "C3–C5": 1.53, "C5–C8": 1.54, "C1–C11": 1.55, "C8–C11": 1.53}, "bader_charge_e": -0.58, "bader_charges_e": {"C1": -0.42, "C3": -0.18, "C5": 0.04, "C8": 0.04, "C11": 0.01}, "work_function_eV": {"clean": 5.0, "with_it": 4.16}, "d_band_centre_of_the_bonded_atoms_when_clean_eV": -0.72, "largest_move_of_a_slab_atom_Å": 0.22, "wavenumbers_cm-1": "68 85 134 188 220 248 345 460 575 676 804 827 850 859 888 905 976 1013 1060 1102 1122 1156 1197 1242 1260 1284 1317 1389 1420 1426 1437 2094 2879 2895 2900 2915 2921 2977 2996", "poses_and_their_eV_above_it_on_the_structures_mesh": [["C to 1 Al and 2 Co; H to 1 Co; C to 1 Co", 0.0], ["C to 1 Co (×2)", 0.13], ["C to 1 Al and 2 Co; H to 1 Co; C to 1 Co", 0.15], ["C to 1 Co; C to 1 Al and 1 Co", 0.21]], "structure_Å": "C1 0.00 0.00 1.59; H2 -1.02 -0.59 1.60; C3 -0.18 1.41 1.92; H4 -1.21 1.77 2.07; C5 0.77 1.81 3.05; H6 1.27 2.78 2.88; H7 0.18 1.91 3.98; C8 1.75 0.63 3.16; H9 2.13 0.49 4.18; H10 2.63 0.80 2.52; C11 0.97 -0.58 2.65; H12 0.35 -1.02 3.45; H13 1.64 -1.40 2.30; Al(s) 1.42 -1.00 -0.08; Co(s) 0.47 1.28 0.00; Co(s) -1.07 -0.87 -0.08"}, "run_times": ["a search for a fragment's poses with the learned potential PET-MAD (77 atoms): 461 s on 16 vCPUs (AMD EPYC).", "relaxations with a learned potential, and not DFT (77 atoms): 23 s on one shared H100.", "rev-vdW-DF2 relaxation of a slab, 6 runs (64 to 77 atoms): 17 to 205 s each on 16 vCPUs (AMD EPYC).", "rev-vdW-DF2 single point on a slab, with a search for lower electronic states, 3 runs (64 to 77 atoms): 11 to 417 s each on 16 vCPUs (AMD EPYC).", "r²SCAN+rVV10 single point on a slab, with a search for lower electronic states, 2 runs (64 to 77 atoms): 62 to 105 s each on 16 vCPUs (AMD EPYC).", "optB88-vdW single point on a slab, with a search for lower electronic states, 2 runs (64 to 77 atoms): 23 to 58 s each on 16 vCPUs (AMD EPYC).", "RPBE single point on a slab, with a search for lower electronic states, 2 runs (64 to 77 atoms): 15 to 38 s each on 16 vCPUs (AMD EPYC).", "rev-vdW-DF2 force constants of an adsorbate by finite differences in the DFT code, 3 runs (77 atoms): 268 to 396 s each on 16 vCPUs (AMD EPYC)."]}